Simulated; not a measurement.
{"formula": "Ba2Cu3Au", "space_group": "Fmmm", "property": "Mössbauer parameters", "of": {"nucleus": "197Au"}, "method": {"name": "r²SCAN", "program": "dft", "known_error": "Those of linear gold(I) were 11 to 38% too small, and those of square-planar gold(III) up to 1.9 mm/s off, most of all where the measured one is near zero."}, "notes": ["Spin–orbit coupling is left out, which can move the gradients at and beside Au. In our tests it moved some heavy elements' by next to nothing, and Bi's in Bi₂Se₃ by over half.", "The line was fitted to shifts from −1.47 to +2.45 mm/s, so one outside that range may be further off."], "structure": {"cell": {"a": 8.938, "b": 8.882, "c": 15.456}, "sites": [["Ba", "8f", 0.25, 0.25, 0.25], ["Ba", "8g", 0.249, 0, 0], ["Cu", "8i", 0, 0, 0.3393], ["Cu", "16m", 0, 0.2405, 0.4198], ["Au", "8i", 0, 0, 0.1672]], "relaxed_in": "r²SCAN", "starting_structure": "a calculated one from the Alexandria database"}, "values": {"sites": {"Au": {"isomer_shift_mm_per_s": null, "quadrupole_splitting_mm_per_s": 2.61, "Vzz_1e21_V_per_m2": 24.6, "asymmetry": 0.05, "Vzz_axis": "along a"}}}, "ground_state": {"method": "r²SCAN", "program": "dft", "energy_above_hull_meV_per_atom": 53, "magnetic_order": "none"}, "notes_on_the_results": {"notes": ["The parameters are for atoms at rest. Velocities are for the γ ray of 77.3 keV. The splitting has the sign of eQVzz, for the ground level's tabulated quadrupole moment Q of +547 mb (Stone, IAEA, INDC(NDS)-0833, 2021).", "At Au the isomer shift comes out as +6.72 mm/s.", "By Löwdin's projections in the DFT code, Au's d orbitals hold 9.73 electrons, and dxy + dx²−y² − (dxz + dyz)/2 − dz² is 0.00, with z along the axis of Vzz. These counts move charge from anions to cations, so they compare only between sites with like neighbours, and to about 0.03 electron. A positive imbalance makes Vzz more positive, but uneven p orbitals, which aren't counted, often outweigh it.", "The isomer shift is against a source in Pt, from the density at the nucleus by a straight line that is fitted to the measured shifts of 12 sites. It misses those by nearly a fifth of their range, so the shift isn't given as a value."]}, "run_times": {"this_property": ["r²SCAN single point with electric field gradients (12 atoms, 600 k-points): 1.8 min on 4 vCPUs (Intel Xeon).", "r²SCAN single point with electric field gradients on a coarser k-mesh as a check (12 atoms, 288 k-points): 52 s on 4 vCPUs (Intel Xeon).", "r²SCAN single point (12 atoms, 288 k-points): 32 s on 16 vCPUs (Intel Xeon).", "Together these used 19 vCPU-minutes."]}}